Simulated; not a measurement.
{"formula": "UNp2TaN4", "space_group": "P2/m", "property": "magnetic ground state among collinear orders", "method": {"name": "r²SCAN", "program": "dft", "known_error": "On compounds of Ce, Yb and the actinides in our tests, it told rightly whether a magnet has a net moment or is an antiferromagnet in 29 of 41, and gave moments to 30 of 43 that have no magnetic order."}, "notes": ["The moments are spins alone, and a site's is that within a sphere whose radius is about 0.4 of its atom's shortest bond.", "A label such as Np1 counts that element's sites, in the structure's order.", "The values with spin–orbit coupling rest on a further run, with no atom moved and the spins started along c. All the others leave it out. A small change in an actinide's spin doesn't show that the coupling matters little.", "The polarisation is averaged over about 0.1 eV.", "A partly filled 5f shell has several states in r²SCAN, and a calculation can end in one that is up to 0.1 eV per atom above the lowest, with another gap and another ranking of the magnetic orders. In our tests, r²SCAN's volumes for metals with moments on uranium, plutonium or americium ran from 6% too small to 15% too large. In our tests against measurement, r²SCAN bound U₂N₃ too strongly, by 0.12 to 0.15 eV per atom, though it had UN's formation energy right.", "The moments on uranium and neptunium are the spins alone, without the orbital moment, which opposes the spin and is usually as large or larger. The real moments on uranium and neptunium, and their order, may be quite different, and in many such metals they vanish.", "DFT can miss strong correlation in the 5f bands of uranium and neptunium, so the real states at the Fermi level may be quite different.", "r²SCAN can give a metal moments that are too large, or that the real one lacks, and can choose the wrong order."], "caution": "Some of these results are doubtful; see the notes after them.", "structure": {"cell": {"a": 5.807, "b": 3.334, "c": 5.871, "beta": 108.6}, "sites": [["U", "1a", 0, 0, 0], ["Np", "1f", 0, 0.5, 0.5], ["Np", "1g", 0.5, 0, 0.5], ["Ta", "1e", 0.5, 0.5, 0], ["N", "2m", 0.2766, 0, 0.7849], ["N", "2n", 0.2595, 0.5, 0.2225]], "relaxed_in": "r²SCAN", "starting_structure": "a calculated one from the Alexandria database"}, "values": {"magnetic_order": "ferrimagnetic", "kind_of_order_is_decided_in_this_method": false, "net_moment_μB_per_formula_unit": 6.03, "magnetisation_T": 0.65, "site_moments_μB": {"U": -0.63, "Np1": 3.08, "Np2": 2.75, "Ta": -0.07, "N1": -0.05, "N2": -0.04}, "spin_polarisation_at_fermi_level_percent": 11, "with_spin_orbit": {"sizes_of_spin_moments_μB": {"U": 0.63, "Np": {"from": 2.49, "to": 2.84}}, "net_spin_moment_μB_per_formula_unit": 7.05}, "without_it_on_the_same_k_points": {"sizes_of_spin_moments_μB": {"U": 0.64, "Np": {"from": 2.77, "to": 3.09}}, "net_spin_moment_μB_per_formula_unit": 6.1}, "list_of_orders": [{"order": "the ground state's order (spins opposed in none of the Np2–Np2 pairs at 3.33 Å, none of the Np1–Np2 pairs at 3.35 Å, all of the Np1–U pairs at 3.37 Å, all of the Np2–U pairs at 4.74 Å and all at 4.76 Å)", "energy_meV_per_magnetic_atom": -6.9}, {"order": "spins opposed in none of the Np2–Np2 pairs at 3.33 Å, half of the Np1–Np2 pairs at 3.35 Å, half of the Np1–U pairs at 3.37 Å, none of the Np2–U pairs at 4.74 Å and all at 4.76 Å", "energy_meV_per_magnetic_atom": -4.2}, {"order": "parallel spins", "energy_meV_per_magnetic_atom": 0}]}, "ground_state": {"method": "r²SCAN", "program": "dft", "energy_above_hull_meV_per_atom": 25}, "notes_on_the_results": {"notes": ["By their coarse meshes of k-points, the list's energies can be several meV off.", "The magnetic order is undecided, since the lowest states are too close to rank with confidence. One of them has opposed spins and no net moment, and the values are for another. Spins are parallel out to 3.35 Å, and opposed in all of the Np1–U pairs at 3.38 Å and in all of the Np2–U pairs at 3.41 Å. The pairs that N bridges at over 140° are Np–N–U at 4.74 Å (170°) and 4.77 Å (171°), all opposed.", "This is the lowest state found from 19 collinear starts. The list's distances and energies, per U or Np atom, are from rougher runs with fewer k-points, on the structure relaxed from parallel spins. With the two compared states relaxed and with the full k-points, this state lies 6.7 meV per U or Np atom below parallel spins. The list leaves out further states, from +4.3 up."]}}